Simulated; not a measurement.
{"formula": "Ba7H12Br2", "space_group": "P-6", "property": "refractive index and optical absorption", "method": {"name": "r²SCAN by independent particles, moved to HSE06's gap, without excitons, local fields, phonons or spin–orbit coupling", "program": "dft", "known_error": "In our tests on 54 crystals with direct gaps over 1.2 eV, it missed the refractive index measured below the gap by 3% on average, while Abbe numbers were about a quarter too high, and absorption near the edge was often only half the measured."}, "notes": ["The onsets rest on HSE06's gap, which is too narrow in such halides, and leave out excitons, which lower a real edge and so take back part of that error. In our tests on five, that gap lay from 1.5 eV under the measured edge of absorption to 0.3 above it.", "The remaining notes are on the crystal's structure and ground state.", "The gap in r²SCAN is typically 20 to 30% too narrow, by our tests."], "values": {"refractive_index_at_long_wavelengths": 1.92, "electronic_permittivity": 3.7, "refractive_index_at_589_nm": 1.98, "refractive_index_at_589_nm_by_polarisation": {"across c": 1.99, "along c": 1.97}, "birefringence_at_long_wavelengths": 0.018, "birefringence_at_589_nm": 0.025, "abbe_number": 21, "onset_of_direct_absorption_at_1_per_μm_eV": 4.45, "onset_above_band_gap_eV": 0.06, "onset_of_direct_absorption_at_10_per_μm_eV": 4.85, "direct_absorption_at_589_nm_per_μm": 0, "efficiency_of_an_ideal_solar_cell_0.5_μm_thick_by_direct_absorption_percent": 0.0}, "structure": {"cell": {"a": 10.719, "c": 4.301}, "sites": [["Ba", "1a", 0, 0, 0], ["Ba", "3j", 0.4082, 0.1022, 0], ["Ba", "3k", 0.1117, 0.7161, 0.5], ["H", "3j", 0.1234, 0.2756, 0], ["H", "3j", 0.425, 0.363, 0], ["H", "3k", 0.0514, 0.4399, 0.5], ["H", "3k", 0.2138, 0.1047, 0.5], ["Br", "1c", "1/3", "2/3", 0], ["Br", "1f", "2/3", "1/3", 0.5]], "relaxed_in": "r²SCAN", "starting_structure": "a calculated one from the Alexandria database"}, "ground_state": {"method": "r²SCAN", "program": "dft", "energy_above_hull_meV_per_atom": 0, "magnetic_order": "none"}, "notes_on_the_results": {"notes": ["Every transition is moved up by 0.61 eV, which makes the least direct gap 4.42 eV, as in HSE06. The band gap in HSE06 is 4.40 eV, and without phonons nothing is absorbed between the two.", "The transition across r²SCAN's least direct gap, at M, is weak: its Kane energy 2|p|²/m is 0.02 eV, as a mean over polarisations (0.03 across c and 0.00 along c). The first transition at that point whose mean Kane energy is 1 eV or more lies 0.87 eV higher.", "Some polarisation reaches 1 per μm at 4.43 eV, and at 4.86 eV all of them do, a spread of 0.42 eV. By axis, it is first reached at 4.43 eV across c and 4.86 eV along c.", "Up to 11 eV, the mean ε₂, smoothed by 0.1 eV, has peaks of 5.9 at 5.7 eV and 4.5 at 7.8 eV."]}, "run_times": {"this_property": ["HSE06 single point with band energies (21 atoms, 20 k-points, bands at 5 k-points): 30 s on 16 vCPUs (Intel Xeon).", "r²SCAN single point with independent-particle optics (21 atoms, 63 k-points, 165 bands, k·p interpolation between the k-points): 89 s on 4 vCPUs (Intel Xeon).", "r²SCAN single point with independent-particle optics (21 atoms, 63 k-points, 1 k-point for the optics, 79 empty bands): 41 s on 4 vCPUs (Intel Xeon).", "Together these used 17 vCPU-minutes."]}}